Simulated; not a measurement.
{"formula": "RhPd3Sb2", "space_group": "Ibam", "property": "electric field gradients and quadrupole couplings", "method": {"name": "r²SCAN", "program": "our DFT code", "known_error": "In our tests on 74 crystals, 83 quadrupole couplings of various elements lay typically 10% from the measured ones, and within 25% four times in five, though small ones can be far off."}, "notes": ["The gradients are for atoms at rest. Vzz is the tensor's principal value of largest size. A coupling is the size of eQVzz/h, for the isotope's tabulated quadrupole moment Q (Stone, IAEA, INDC(NDS)-0833, 2021). A site's number counts its element's sites in the structure's order.", "Spin–orbit coupling is left out, which can move the gradients at and beside Sb. In our tests it moved some heavy elements' by next to nothing, and Bi's in Bi₂Se₃ by over half."], "caution": "Some of these results are doubtful; see the notes after them.", "structure": {"cell": {"a": 5.715, "b": 12.992, "c": 5.74}, "sites": [["Rh", "4a", 0, 0, 0.25], ["Pd", "4b", 0.5, 0, 0.25], ["Pd", "8j", 0.2421, 0.3342, 0], ["Sb", "8j", 0.237, 0.1331, 0]], "relaxed_in": "r²SCAN", "starting_structure": "a calculated one from the Alexandria database"}, "values": {"sites": {"Rh": {"Vzz_1e21_V_per_m2": 2.53, "asymmetry": 0.03}, "Pd1": {"Vzz_1e21_V_per_m2": 3.79, "asymmetry": 0.37, "isotope": "105Pd", "quadrupole_coupling_size_MHz": 60.4, "highest_NQR_line_MHz": 17.7}, "Pd2": {"Vzz_1e21_V_per_m2": -3.78, "asymmetry": 0.18, "isotope": "105Pd", "quadrupole_coupling_size_MHz": 60.4, "highest_NQR_line_MHz": 18.0}, "Sb": {"Vzz_1e21_V_per_m2": -13.4, "asymmetry": 0.27, "Vzz_axis": "at 18° to its shortest bond (to Pd)", "isotope": "121Sb", "quadrupole_coupling_size_MHz": 176, "highest_NQR_line_MHz": 52.2}}}, "ground_state": {"method": "r²SCAN", "program": "our DFT code", "energy_above_hull_meV_per_atom": 38, "magnetic_order": "none"}, "notes_on_the_results": {"notes": ["By Löwdin's projections, Sb's p orbital along the axis of Vzz holds 1.15 electrons, and the two across it 1.07 each on average. These counts move charge from anions to cations, so they compare only between sites with like neighbours, and to about 0.03 electron. In our tests an imbalance of under 0.2 electron followed the gradient poorly.", "The gradient at Pd1 and Pd2 is what is left of large parts that cancel. In our repeats of gradients over 0.3 × 10²¹ V/m² that passed our other checks, our DFT code's and VASP's sizes differed by over a quarter at 3 of 36 sites of Pd and 12 of 55 of Pt.", "At Rh, Pd1 and Pd2, a coarser mesh of k-points may change the gradient by up to a quarter, or by 0.04 × 10²¹ V/m² where it is small."]}, "run_times": {"this_property": ["Our DFT code, r²SCAN single point with electric field gradients, 2 runs (12 atoms): 14 s (432 k-points) and 18 s (864 k-points) on 16 vCPUs (Intel Xeon).", "Our DFT code, r²SCAN single point (12 atoms, 432 k-points): 18 s on 16 vCPUs (AMD EPYC).", "Together these used 13 vCPU-minutes."]}}